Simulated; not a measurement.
{"material": "amorphous Ge₁₉In₁₆As₅Se₆₀", "family": "selector and phase-change alloys", "design": {"base": "Se", "second": "As", "second_percent": 5, "third": "In", "third_percent": 16, "fourth": "Ge", "fourth_percent": 19}, "nominal_atomic_percent": {"As": 5.0, "Ge": 19.0, "In": 16.0, "Se": 60.0}, "method": "One cell of this glass, which learned potentials quenched from the melt and DFT then relaxed. One cell's values scatter about the glass's. The melts were cooled under a load, which was chosen to bring six trial glasses near their measured densities. So fast a quench leaves more disorder than a real glass has, and the composition may really crystallise or unmix. VASP then calculated the cells in r²SCAN+rVV10 at one k-point, without spin. A learned potential proposes how the ions follow a strain or a field, and directions in which it slides are pinned. That can leave one cell's modulus a fifth too high. The moduli are Voigt's averages, an upper bound. Neighbours are counted within 0.4 Å of the sum of their covalent radii but not across four-membered rings, and their means are over the atoms. The mean bond length averages each kind of bond's median. The formation energy is from the elements' crystals and molecules, with no correction. The electrons' responses are plain r²SCAN's. The spectrum is of independent electrons on a finer mesh, with the empty bands raised by HSE06's shift. Tauc's line is fitted where α is 100,000 to 400,000 per cm. The index is at 1550 nm, from that spectrum alone. The index leaves out the defects' absorption, below the Tauc gap or under 0.25 eV in r²SCAN. A nearly gapless cell's index can be a fifth from the others'.", "check_against_measurements": {"summary": "Against measurements on chalcogenide films and glasses, this method's mean error, and its root-mean-square error in a change, were: density 3% low and 4% (32 cases, and 1 with no value); Young's modulus 14% low and 20% (32 cases); index 7% high and 11% (18 cases); dielectric constant κ 4% high and 24% (8 cases, and 2 with no value); Tauc gap 22% low and 29% (27 cases). Over amorphous materials of all sorts, they were 1% high and 2% for 50 bond lengths, and 1% high and 13% for 53 coordination numbers. Between like materials the Tauc gap did no better than predicting no change. There were too few cases to judge dielectric constant κ. No formation energy or thermal conductivity was compared.", "properties": {"density": {"bar": "met", "least_change_taken_as_resolved": "10%"}, "Young's modulus": {"bar": "missed, with an error in a change of 20%, against a bar of 13% and 44% for predicting no change", "least_change_taken_as_resolved": "22%"}, "refractive index": {"bar": "missed, with an error in a change of 11%, against a bar of 3.5% and 22% for predicting no change", "least_change_taken_as_resolved": "13%"}, "mean bond length": {"bar": "missed, with an error in a change of 2.7% among films, against a bar of 2% and 22% for predicting no change", "least_change_taken_as_resolved": "4%"}, "mean coordination number": {"bar": "missed, with an error in a change of 13% (15% among films), against a bar of 10% and 69% for predicting no change", "least_change_taken_as_resolved": "17%"}}, "failed": {"Tauc gap, between like materials": "an error in a change of 29%, against a bar of 9% and 24% for predicting no change"}}, "atoms_in_the_cell": {"As": 5, "Ge": 19, "In": 17, "Se": 61}, "density_g_per_cm3": 4.911, "youngs_modulus_gpa": 26.395, "mean_coordination": 3.039, "mean_bond_length_angstrom": 2.538, "formation_energy_ev_per_atom": -0.332, "static_dielectric_constant": 14.335, "refractive_index": 2.802, "tauc_gap_ev": 1.466, "bulk_modulus_gpa": 20.913, "shear_modulus_gpa": 10.234, "electronic_dielectric_constant": 7.594, "hse06_gap_between_levels_at_gamma_ev": 0.962, "failures": [], "structure_from_the_learned_potential": {"cubic_cell_side_angstrom": 14.139, "positions_angstrom": {"As": [[6.642, 6.292, 13.35], [0.603, 9.657, 1.54], [9.094, 7.783, 11.296], [1.965, 3.098, 11.446], [1.815, 11.336, 2.945]], "Ge": [[8.913, 5.36, 7.888], [6.324, 13.621, 12.108], [8.77, 13.243, 5.178], [13.164, 13.451, 10.521], [8.061, 2.96, 10.521], [1.059, 10.617, 7.883], [4.078, 9.233, 7.914], [5.185, 7.91, 0.347], [11.268, 4.188, 6.22], [8.291, 9.399, 13.924], [12.264, 13.21, 7.216], [13.618, 7.563, 13.735], [8.014, 13.977, 8.902], [4.824, 6.464, 5.823], [1.765, 13.903, 6.246], [12.604, 3.297, 1.073], [2.711, 5.062, 9.714], [1.349, 2.129, 8.866], [3.009, 5.417, 13.645]], "In": [[7.21, 0.065, 2.401], [11.886, 9.855, 3.568], [2.999, 3.722, 5.914], [4.651, 12.812, 8.997], [10.441, 1.53, 3.367], [11.444, 10.816, 12.717], [8.555, 7.249, 4.906], [13.163, 0.446, 13.578], [3.201, 0.723, 2.754], [4.863, 11.31, 5.148], [13.977, 4.522, 11.45], [11.835, 7.988, 6.872], [4.157, 11.577, 0.202], [8.171, 2.93, 14.009], [12.75, 8.435, 10.451], [4.866, 4.1, 2.622], [12.158, 6.215, 2.923]], "Se": [[11.068, 4.639, 8.571], [10.107, 7.905, 2.853], [7.091, 4.915, 1.263], [14.122, 8.38, 3.503], [11.237, 10.318, 5.966], [5.322, 1.604, 1.522], [11.792, 2.04, 5.595], [5.99, 0.764, 8.277], [12.222, 2.835, 12.934], [12.84, 11.128, 1.518], [2.52, 6.249, 5.456], [2.388, 3.153, 13.846], [4.023, 10.436, 2.675], [4.138, 13.022, 11.559], [11.295, 13.406, 12.064], [7.149, 9.135, 11.823], [7.224, 11.895, 3.889], [6.404, 1.934, 12.077], [2.423, 3.14, 3.237], [9.274, 0.834, 0.929], [0.848, 13.669, 12.002], [9.177, 7.747, 7.483], [5.664, 4.264, 5.189], [5.868, 10.856, 7.717], [12.791, 5.866, 5.464], [3.912, 13.874, 5.13], [6.804, 9.156, 1.603], [4.887, 5.294, 12.145], [3.787, 3.243, 8.385], [12.909, 1.002, 8.92], [1.489, 6.785, 12.427], [13.842, 9.842, 12.342], [10.73, 13.061, 3.921], [6.091, 7.941, 4.456], [12.162, 6.315, 11.919], [9.036, 12.436, 7.398], [9.563, 11.274, 0.276], [14.122, 12.673, 5.46], [6.542, 12.59, 0.119], [6.985, 4.465, 8.944], [13.203, 1.156, 1.961], [5.175, 7.107, 8.107], [10.406, 9.659, 10.436], [2.934, 9.638, 5.882], [0.365, 4.455, 8.775], [12.935, 11.552, 9.14], [3.819, 9.318, 13.144], [9.212, 4.283, 12.05], [0.976, 2.001, 6.314], [3.596, 6.474, 1.623], [7.925, 12.512, 10.786], [2.068, 13.063, 1.164], [13.943, 7.924, 8.304], [8.952, 4.608, 5.524], [14.009, 5.141, 1.456], [9.555, 1.56, 9.353], [10.595, 4.02, 2.18], [7.969, 1.302, 4.723], [9.848, 7.631, 13.603], [2.123, 13.111, 8.439], [2.668, 9.679, 9.695]]}}, "structure_relaxed_by_dft": {"cubic_cell_side_angstrom": 14.231, "positions_angstrom": {"As": [[6.652, 6.324, 13.497], [0.701, 9.734, 1.481], [9.202, 7.798, 11.402], [1.967, 3.003, 11.546], [1.896, 11.419, 2.91]], "Ge": [[8.234, 5.47, 7.72], [6.373, 13.718, 12.375], [8.977, 13.438, 5.247], [13.069, 13.525, 10.557], [7.986, 2.981, 10.803], [1.294, 10.92, 7.99], [4.538, 9.264, 7.794], [5.241, 7.959, 0.476], [10.943, 4.493, 6.141], [8.391, 9.408, 14.096], [12.355, 13.287, 7.227], [13.748, 7.63, 13.726], [8.031, 14.075, 9.028], [4.806, 6.359, 5.755], [1.952, 13.856, 6.414], [12.687, 3.358, 0.944], [2.695, 4.869, 9.696], [1.157, 1.991, 8.838], [3.005, 5.513, 13.768]], "In": [[7.29, 0.119, 2.537], [12.056, 9.948, 3.48], [2.825, 3.637, 5.863], [5.05, 12.302, 9.303], [10.487, 1.742, 3.512], [11.624, 10.834, 12.918], [8.587, 7.427, 4.901], [13.3, 0.443, 13.61], [3.192, 0.714, 2.792], [4.953, 11.406, 5.076], [14.082, 4.504, 11.478], [11.749, 8.22, 6.868], [4.224, 11.781, 0.011], [8.236, 2.97, 0.027], [12.81, 8.481, 10.43], [4.807, 4.114, 2.669], [12.16, 6.27, 2.921]], "Se": [[10.521, 4.781, 8.43], [10.216, 8.104, 2.815], [7.035, 4.944, 1.35], [0.05, 8.45, 3.423], [11.551, 10.628, 5.868], [5.344, 1.591, 1.626], [11.8, 2.388, 5.689], [5.884, 0.455, 8.452], [12.312, 2.806, 12.901], [13.04, 11.264, 1.437], [2.481, 6.232, 5.423], [2.445, 3.199, 13.87], [4.125, 10.566, 2.672], [4.115, 13.294, 11.908], [11.324, 13.416, 12.253], [7.211, 9.092, 12.013], [7.465, 12.063, 3.921], [6.422, 1.906, 12.413], [2.326, 3.133, 3.197], [9.365, 0.887, 1.089], [0.761, 13.691, 11.92], [9.175, 8.158, 7.336], [5.563, 4.119, 5.237], [6.338, 10.76, 7.265], [12.69, 6.053, 5.49], [4.012, 13.979, 5.144], [6.887, 9.216, 1.693], [4.882, 5.397, 12.252], [3.637, 3.01, 8.278], [12.702, 1.022, 9.027], [1.521, 6.834, 12.432], [14.0, 9.887, 12.3], [10.948, 13.375, 3.973], [6.017, 7.86, 4.383], [12.27, 6.381, 11.965], [9.329, 12.687, 7.512], [9.683, 11.267, 0.359], [0.339, 12.214, 5.895], [6.683, 12.626, 0.237], [6.748, 4.329, 9.409], [13.366, 1.249, 1.863], [5.166, 6.987, 8.046], [10.462, 9.729, 10.609], [2.928, 9.842, 6.122], [0.296, 4.385, 8.81], [12.882, 11.659, 9.139], [3.852, 9.346, 13.387], [9.222, 4.319, 12.285], [0.808, 1.69, 6.237], [3.591, 6.561, 1.697], [7.691, 12.428, 10.798], [2.116, 13.141, 1.146], [13.935, 8.066, 8.225], [8.952, 4.817, 4.88], [14.024, 5.263, 1.36], [9.512, 1.507, 9.759], [10.694, 4.09, 2.075], [8.055, 1.374, 4.875], [9.92, 7.619, 13.735], [2.479, 13.194, 8.615], [3.898, 9.99, 9.922]]}}, "run_times": ["melt and quench on a learned NEP in LAMMPS, and an anneal on PET-MAD-S 1.6, 6 runs (98 to 102 atoms): 917 to 1,437 s each on 4 vCPUs (AMD EPYC).", "r²SCAN+rVV10 relaxation in VASP, 6 runs (98 to 102 atoms): 378 to 1,406 s each on 16 vCPUs (AMD EPYC, Intel Xeon).", "r²SCAN response to a field in VASP, 4 runs (98 to 102 atoms): 1,190 to 2,074 s each on 16 vCPUs (AMD EPYC).", "r²SCAN+rVV10 force constants in VASP, 4 runs (98 to 102 atoms): 348 to 675 s each on 16 vCPUs (AMD EPYC).", "r²SCAN+rVV10 elastic constants in VASP, 6 runs (98 to 102 atoms): 698 to 1,066 s each on 16 vCPUs (AMD EPYC).", "HSE06 levels in VASP, 4 runs (98 to 102 atoms): 183 to 258 s each on 16 vCPUs (AMD EPYC, Intel Xeon).", "r²SCAN optical spectrum in VASP, 4 runs (98 to 102 atoms): 306 to 493 s each on 16 vCPUs (AMD EPYC, Intel Xeon)."]}